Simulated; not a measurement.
{"formula": "NaTaSiO5", "space_group": "C2/c", "property": "orbital make-up of the electronic states", "method": {"name": "r²SCAN, with Löwdin's projections of the states", "program": "our DFT code", "known_error": "In our tests on 61 crystals, our DFT code and VASP agreed within 0.05 eV on a centre and 1 point on a share nine times in ten, but another choice of orbitals often changes a share by 10 to 60% of itself, and typically moves a centre by 0.1 eV, or by 0.3 for an early metal's d and 0.7 for a metal's p."}, "notes": ["Our DFT code projects the states on free atoms' orbitals, made orthogonal by Löwdin's method, and our own script averages over energy, so counts and shares are approximate.", "A shell's centre is the mean energy of the middle 80% of its filled states, over all its element's atoms, and its marks are the means around their 10% and 90% points. Its count includes its share of the bonds, so a formally empty shell has one too.", "What a shell has below the lowest energy that is counted, as in the 2s bands of N, O and F, is left out, so its count can be short.", "Energies are from the valence-band top, and states are counted down to −12 eV. A shell may have gaps between its marks, so its centre is a mean and needn't be a level. Weight in a distant band can pull a mark far out, and the centre too.", "The shares of the highest filled and the lowest empty state are means over any states that are degenerate with them. Those within 0.3 eV can differ, since a flatter band nearby can outweigh that state.", "The rest of the states lies in shells that aren't named, such as most elements' outer s, or in no orbital, as between the atoms. Most metals' empty p shells aren't projected on, so their neighbours' counts and shares take in part of that weight.", "These states are calculated without spin–orbit coupling, which would split Ta 5d.", "The remaining notes are on the crystal's structure and ground state.", "In a wide-gap oxide of Ti, V, Nb, Ta, Mo or W, the gap in r²SCAN is typically 0 to 15% below the measured edge of absorption, by our tests."], "structure": {"cell": {"a": 6.796, "b": 8.653, "c": 7.348, "beta": 115.52}, "sites": [["Na", "4e", 0, 0.3303, 0.25], ["Ta", "4a", 0, 0, 0], ["Si", "4e", 0, 0.6795, 0.25], ["O", "4e", 0, 0.0715, 0.25], ["O", "8f", 0.0891, 0.2114, 0.6197], ["O", "8f", 0.1908, 0.4356, 0.8994]], "relaxed_in": "r²SCAN", "starting_structure": "a calculated one from the Open Quantum Materials Database"}, "values": {"filled_shells": {"Ta 5d": {"electrons_per_atom": 2.3, "centre_eV": -3.62, "lower_mark_eV": -5.6, "upper_mark_eV": -1.5}, "Si 3p": {"electrons_per_atom": 0.9, "centre_eV": -3.94, "lower_mark_eV": -5.1, "upper_mark_eV": -1.5}, "O 2p": {"electrons_per_atom": 5.1, "centre_eV": -2.22, "lower_mark_eV": -5.1, "upper_mark_eV": -0.4}}, "shares_within_0.3_eV_of_the_valence_band_top_percent": {"O 2p": 97, "Ta 5d": 1, "the rest": 2}, "shares_within_0.3_eV_of_the_conduction_band_bottom_percent": {"Ta 5d": 82, "O 2p": 13, "Si 3p": 2, "the rest": 4}, "shares_of_the_highest_filled_state_percent": {"O 2p": 98, "Ta 5d": 1, "the rest": 1}, "shares_of_the_lowest_empty_state_percent": {"Ta 5d": 82, "O 2p": 12, "Si 3p": 1, "the rest": 6}}, "ground_state": {"method": "r²SCAN", "program": "our DFT code", "energy_above_hull_meV_per_atom": 0, "magnetic_order": "none"}, "run_times": {"this_property": ["Our DFT code, r²SCAN single point with density of states (16 atoms, 100 k-points, 1,089-point k-mesh for the density of states): 15 s on 16 vCPUs (AMD EPYC)."]}}